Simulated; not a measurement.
{"formula": "HfZr2AuN", "space_group": "P4/mmm", "property": "orbital make-up of the electronic states", "method": {"name": "r²SCAN, with Löwdin's projections of the states", "program": "our DFT code", "known_error": "In our tests on 61 crystals, our DFT code and VASP agreed within 0.05 eV on a centre and 1 point on a share nine times in ten, but another choice of orbitals often changes a share by 10 to 60% of itself, and typically moves a centre by 0.1 eV, or by 0.3 for an early metal's d and 0.7 for a metal's p."}, "notes": ["Our DFT code projects the states on free atoms' orbitals, made orthogonal by Löwdin's method, and our own script averages over energy, so counts and shares are approximate.", "A shell's centre is the mean energy of the middle 80% of its filled states, over all its element's atoms, and its marks are the means around their 10% and 90% points. Its count includes its share of the bonds, so a formally empty shell has one too.", "What a shell has below the lowest energy that is counted, as in the 2s bands of N, O and F, is left out, so its count can be short.", "Energies are from the Fermi level, and states are counted down to −12 eV. A shell may have gaps between its marks, so its centre is a mean and needn't be a level. Weight in a distant band can pull a mark far out, and the centre too.", "Densities of states are of both spins, and are converged to about 5%, except beside narrow peaks and in dips. Those at the Fermi level are averaged over about 0.1 eV, so beside a steep edge they take in its tail.", "The rest of the states lies in shells that aren't named, such as most elements' outer s, or in no orbital, as between the atoms. Most metals' empty p shells aren't projected on, so their neighbours' counts and shares take in part of that weight.", "These states are calculated without spin–orbit coupling, which would split Au 5d and Hf 5d."], "structure": {"cell": {"a": 4.445, "c": 4.389}, "sites": [["Hf", "1a", 0, 0, 0], ["Zr", "2e", 0, 0.5, 0.5], ["Au", "1c", 0.5, 0.5, 0], ["N", "1b", 0, 0, 0.5]], "relaxed_in": "r²SCAN", "starting_structure": "a calculated one from the Alexandria database"}, "values": {"filled_shells": {"Hf 5d": {"electrons_per_atom": 2.8, "centre_eV": -2.66, "lower_mark_eV": -6.0, "upper_mark_eV": -0.5}, "Zr 4d": {"electrons_per_atom": 2.9, "centre_eV": -2.53, "lower_mark_eV": -6.0, "upper_mark_eV": -0.5}, "Au 5d": {"electrons_per_atom": 9.5, "centre_eV": -5.05, "lower_mark_eV": -5.5, "upper_mark_eV": -4.1}, "N 2p": {"electrons_per_atom": 4.1, "centre_eV": -5.47, "lower_mark_eV": -6.9, "upper_mark_eV": -4.0}}, "states_at_the_fermi_level_per_eV_per_atom": 0.53, "mean_states_per_eV_per_atom_in_ranges_from_the_fermi_level": {"−1.5 to 0 eV": 0.62, "−0.3 to 0 eV": 0.49, "0 to 0.3 eV": 0.75, "0 to 1.5 eV": 0.78}, "shares_at_the_fermi_level_percent": {"Zr 4d": 61, "Hf 5d": 28, "Au 5d": 6, "N 2p": 2, "the rest": 3}, "states_at_the_fermi_level_per_eV_per_atom_of_its_element": {"Hf 5d": 0.75, "Zr 4d": 0.8, "Au 5d": 0.16, "N 2p": 0.052}}, "ground_state": {"method": "r²SCAN", "program": "our DFT code", "energy_above_hull_meV_per_atom": 91, "magnetic_order": "none"}, "notes_on_the_results": {"notes": ["Within 1.5 eV of the Fermi level the density of states, per eV and atom and averaged over about 0.1 eV, is highest (1.09) at −1.30 eV. It stays above half of that from −1.78 to −0.93 eV, which reaches beyond those 1.5 eV. Within 1.5 eV of the Fermi level it is lowest (0.32) at −0.55 eV."]}, "run_times": {"this_property": ["Our DFT code, r²SCAN single point with density of states (5 atoms, 8×8×8 k-mesh, 15×15×15 k-mesh for the density of states): 41 s on 4 vCPUs (Intel Xeon)."]}}